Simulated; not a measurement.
{"formula": "Ca2ZrSi4O12", "space_group": "P2_1/m", "property": "infrared spectrum", "method": {"name": "r²SCAN, from the harmonic vibrations at Γ and the Born charges", "program": "dft", "known_error": "In our tests of r²SCAN on 200 measured infrared and Raman lines of 41 crystals, half of the frequencies were within 1.6% and nine in ten within 7%, soft ones worst, but no intensity was compared with a measurement."}, "notes": ["By symmetry, the optical modes are 27Ag + 24Bg, seen in Raman spectra alone; and 29Au + 31Bu, seen in infrared spectra alone.", "Only a few kinds of bond are examined in naming a mode's motion, so it may also stretch others.", "The lines are at their harmonic, transverse frequencies. Stability away from Γ wasn't calculated. Intensities are areas, averaged over directions and for a mole of the formula as it's written. A relative one has the largest as 100, and is null where symmetry forbids the line. Brackets give the direction of the field that is absorbed. Only the main shares of the kinetic energy are given.", "The remaining notes are on the crystal's structure and ground state.", "The gap in r²SCAN is typically 20 to 30% too narrow, by our tests."], "caution": "Some of these results are doubtful; see the notes after them.", "structure": {"cell": {"a": 5.329, "b": 13.697, "c": 7.416, "beta": 109.05}, "sites": [["Ca", "2a", 0, 0, 0], ["Ca", "2e", 0.1673, 0.25, 0.3132], ["Zr", "2c", 0, 0, 0.5], ["Si", "4f", 0.4315, 0.6401, 0.8846], ["Si", "4f", 0.4338, 0.6381, 0.3199], ["O", "2e", 0.6301, 0.25, 0.6309], ["O", "2e", 0.6943, 0.25, 0.1917], ["O", "4f", 0.209, 0.5667, 0.3437], ["O", "4f", 0.2147, 0.5636, 0.7586], ["O", "4f", 0.2655, 0.1193, 0.5448], ["O", "4f", 0.2744, 0.1327, 0.1201], ["O", "4f", 0.402, 0.6266, 0.0952]], "relaxed_in": "r²SCAN", "starting_structure": "a calculated one from the Materials Project"}, "values": {"infrared_active_lines": 60, "strongest_line_cm-1": 910, "its_intensity_km_per_mol": 2071, "total_intensity_km_per_mol": 16670, "highest_polar_longitudinal_frequency_cm-1": 1199, "lines": [{"frequency_cm-1": 65, "symmetry": "Au (∥ b)", "relative_intensity": 1, "raman_active": false, "kinetic_energy": "O 47%, Zr 19%, Si 18%", "motion": "turns Si₄O₁₂ groups"}, {"frequency_cm-1": 80, "symmetry": "Au (∥ b)", "relative_intensity": 0, "raman_active": false, "kinetic_energy": "O 35%, Zr 29%, Ca 22%"}, {"frequency_cm-1": 86, "symmetry": "Ag", "relative_intensity": null, "raman_active": true, "kinetic_energy": "O 76%"}, {"frequency_cm-1": 90, "symmetry": "Bu (⊥ b)", "relative_intensity": 3, "raman_active": false, "kinetic_energy": "O 57%, Ca 19%"}, {"frequency_cm-1": 91, "symmetry": "Bg", "relative_intensity": null, "raman_active": true, "kinetic_energy": "O 74%, Si 18%", "motion": "turns Si₄O₁₂ groups"}, {"frequency_cm-1": 121, "symmetry": "Ag", "relative_intensity": null, "raman_active": true, "kinetic_energy": "O 66%, Ca 19%, Si 16%"}, {"frequency_cm-1": 121, "symmetry": "Au (∥ b)", "relative_intensity": 0, "raman_active": false, "kinetic_energy": "Ca 41%, O 32%"}, {"frequency_cm-1": 122, "symmetry": "Bu (⊥ b)", "relative_intensity": 6, "raman_active": false, "kinetic_energy": "O 67%, Ca 18%", "motion": "bends Si₄O₁₂ groups"}, {"frequency_cm-1": 123, "symmetry": "Bu (⊥ b)", "relative_intensity": 8, "raman_active": false, "kinetic_energy": "Ca 68%, O 17%"}, {"frequency_cm-1": 126, "symmetry": "Bg", "relative_intensity": null, "raman_active": true, "kinetic_energy": "O 80%", "motion": "bends Si₄O₁₂ groups"}, {"frequency_cm-1": 131, "symmetry": "Ag", "relative_intensity": null, "raman_active": true, "kinetic_energy": "O 66%, Ca 18%, Si 16%"}, {"frequency_cm-1": 138, "symmetry": "Au (∥ b)", "relative_intensity": 2, "raman_active": false, "kinetic_energy": "Ca 43%, O 34%"}, {"frequency_cm-1": 138, "symmetry": "Bg", "relative_intensity": null, "raman_active": true, "kinetic_energy": "O 73%, Si 26%", "motion": "turns Si₄O₁₂ groups"}, {"frequency_cm-1": 141, "symmetry": "Ag", "relative_intensity": null, "raman_active": true, "kinetic_energy": "O 61%, Ca 25%"}, {"frequency_cm-1": 154, "symmetry": "Bu (⊥ b)", "relative_intensity": 6, "raman_active": false, "kinetic_energy": "Ca 77%"}, {"frequency_cm-1": 155, "symmetry": "Au (∥ b)", "relative_intensity": 0, "raman_active": false, "kinetic_energy": "Ca 48%, O 37%"}, {"frequency_cm-1": 163, "symmetry": "Au (∥ b)", "relative_intensity": 2, "raman_active": false, "kinetic_energy": "Ca 43%, O 29%"}, {"frequency_cm-1": 167, "symmetry": "Bu (⊥ b)", "relative_intensity": 2, "raman_active": false, "kinetic_energy": "O 54%, Ca 30%"}, {"frequency_cm-1": 171, "symmetry": "Au (∥ b)", "relative_intensity": 0, "raman_active": false, "kinetic_energy": "O 69%, Ca 20%", "motion": "bends Si₄O₁₂ groups"}, {"frequency_cm-1": 173, "symmetry": "Bu (⊥ b)", "relative_intensity": 1, "raman_active": false, "kinetic_energy": "O 62%, Ca 29%"}, {"frequency_cm-1": 176, "symmetry": "Ag", "relative_intensity": null, "raman_active": true, "kinetic_energy": "O 83%", "motion": "bends Si₄O₁₂ groups"}, {"frequency_cm-1": 176, "symmetry": "Bg", "relative_intensity": null, "raman_active": true, "kinetic_energy": "O 67%, Si 18%, Ca 15%"}, {"frequency_cm-1": 185, "symmetry": "Bg", "relative_intensity": null, "raman_active": true, "kinetic_energy": "O 66%, Ca 23%", "motion": "bends Si₄O₁₂ groups"}, {"frequency_cm-1": 185, "symmetry": "Au (∥ b)", "relative_intensity": 6, "raman_active": false, "kinetic_energy": "O 56%, Ca 33%", "motion": "bends Si₄O₁₂ groups"}, {"frequency_cm-1": 191, "symmetry": "Bu (⊥ b)", "relative_intensity": 4, "raman_active": false, "kinetic_energy": "Ca 58%, O 39%"}, {"frequency_cm-1": 198, "symmetry": "Bu (⊥ b)", "relative_intensity": 1, "raman_active": false, "kinetic_energy": "O 48%, Zr 29%, Ca 18%"}, {"frequency_cm-1": 204, "symmetry": "Ag", "relative_intensity": null, "raman_active": true, "kinetic_energy": "O 54%, Ca 36%"}, {"frequency_cm-1": 208, "symmetry": "Bu (⊥ b)", "relative_intensity": 0, "raman_active": false, "kinetic_energy": "Ca 43%, O 29%, Zr 26%"}, {"frequency_cm-1": 210, "symmetry": "Au (∥ b)", "relative_intensity": 0, "raman_active": false, "kinetic_energy": "Zr 31%, O 31%, Ca 29%"}, {"frequency_cm-1": 212, "symmetry": "Ag", "relative_intensity": null, "raman_active": true, "kinetic_energy": "Ca 46%, O 45%"}, {"frequency_cm-1": 241, "symmetry": "Bg", "relative_intensity": null, "raman_active": true, "kinetic_energy": "O 64%, Si 22%", "motion": "bends Si₄O₁₂ groups"}, {"frequency_cm-1": 244, "symmetry": "Bu (⊥ b)", "relative_intensity": 9, "raman_active": false, "kinetic_energy": "O 62%, Zr 34%"}, {"frequency_cm-1": 249, "symmetry": "Ag", "relative_intensity": null, "raman_active": true, "kinetic_energy": "O 86%", "motion": "bends Si₄O₁₂ groups"}, {"frequency_cm-1": 250, "symmetry": "Bg", "relative_intensity": null, "raman_active": true, "kinetic_energy": "O 65%, Ca 18%, Si 17%", "motion": "bends Si₄O₁₂ groups"}, {"frequency_cm-1": 252, "symmetry": "Au (∥ b)", "relative_intensity": 0, "raman_active": false, "kinetic_energy": "O 71%, Zr 18%", "motion": "bends Si₄O₁₂ groups"}, {"frequency_cm-1": 256, "symmetry": "Bu (⊥ b)", "relative_intensity": 24, "raman_active": false, "kinetic_energy": "O 58%, Zr 24%"}, {"frequency_cm-1": 259, "symmetry": "Au (∥ b)", "relative_intensity": 10, "raman_active": false, "kinetic_energy": "O 56%, Zr 39%"}, {"frequency_cm-1": 268, "symmetry": "Bu (⊥ b)", "relative_intensity": 4, "raman_active": false, "kinetic_energy": "O 58%, Zr 19%, Ca 17%", "motion": "bends Si₄O₁₂ groups"}, {"frequency_cm-1": 271, "symmetry": "Au (∥ b)", "relative_intensity": 3, "raman_active": false, "kinetic_energy": "O 54%, Ca 20%, Zr 20%"}, {"frequency_cm-1": 277, "symmetry": "Bu (⊥ b)", "relative_intensity": 9, "raman_active": false, "kinetic_energy": "O 79%", "motion": "bends Si₄O₁₂ groups"}, {"frequency_cm-1": 279, "symmetry": "Bg", "relative_intensity": null, "raman_active": true, "kinetic_energy": "O 82%, Si 16%", "motion": "bends Si₄O₁₂ groups"}, {"frequency_cm-1": 280, "symmetry": "Ag", "relative_intensity": null, "raman_active": true, "kinetic_energy": "O 84%", "motion": "bends Si₄O₁₂ groups"}, {"frequency_cm-1": 283, "symmetry": "Ag", "relative_intensity": null, "raman_active": true, "kinetic_energy": "O 80%", "motion": "bends Si₄O₁₂ groups"}, {"frequency_cm-1": 295, "symmetry": "Bu (⊥ b)", "relative_intensity": 14, "raman_active": false, "kinetic_energy": "O 64%, Ca 19%", "motion": "bends Si₄O₁₂ groups"}, {"frequency_cm-1": 300, "symmetry": "Au (∥ b)", "relative_intensity": 8, "raman_active": false, "kinetic_energy": "O 43%, Ca 32%, Zr 20%"}, {"frequency_cm-1": 312, "symmetry": "Ag", "relative_intensity": null, "raman_active": true, "kinetic_energy": "O 92%", "motion": "bends Si₄O₁₂ groups"}, {"frequency_cm-1": 315, "symmetry": "Bu (⊥ b)", "relative_intensity": 28, "raman_active": false, "kinetic_energy": "O 66%, Ca 20%", "motion": "bends Si₄O₁₂ groups"}, {"frequency_cm-1": 336, "symmetry": "Au (∥ b)", "relative_intensity": 12, "raman_active": false, "kinetic_energy": "O 85%", "motion": "bends Si₄O₁₂ groups"}, {"frequency_cm-1": 346, "symmetry": "Ag", "relative_intensity": null, "raman_active": true, "kinetic_energy": "O 87%", "motion": "bends Si₄O₁₂ groups"}, {"frequency_cm-1": 350, "symmetry": "Bg", "relative_intensity": null, "raman_active": true, "kinetic_energy": "O 88%", "motion": "bends Si₄O₁₂ groups"}, {"frequency_cm-1": 351, "symmetry": "Bu (⊥ b)", "relative_intensity": 4, "raman_active": false, "kinetic_energy": "O 86%", "motion": "bends Si₄O₁₂ groups"}, {"frequency_cm-1": 352, "symmetry": "Au (∥ b)", "relative_intensity": 3, "raman_active": false, "kinetic_energy": "O 76%", "motion": "bends Si₄O₁₂ groups"}, {"frequency_cm-1": 362, "symmetry": "Bg", "relative_intensity": null, "raman_active": true, "kinetic_energy": "O 85%", "motion": "bends Si₄O₁₂ groups"}, {"frequency_cm-1": 369, "symmetry": "Bu (⊥ b)", "relative_intensity": 0, "raman_active": false, "kinetic_energy": "O 75%", "motion": "bends Si₄O₁₂ groups"}, {"frequency_cm-1": 379, "symmetry": "Ag", "relative_intensity": null, "raman_active": true, "kinetic_energy": "O 87%", "motion": "bends Si₄O₁₂ groups"}, {"frequency_cm-1": 381, "symmetry": "Au (∥ b)", "relative_intensity": 7, "raman_active": false, "kinetic_energy": "O 85%", "motion": "bends Si₄O₁₂ groups"}, {"frequency_cm-1": 397, "symmetry": "Bg", "relative_intensity": null, "raman_active": true, "kinetic_energy": "O 70%, Si 30%", "motion": "bends Si₄O₁₂ groups"}, {"frequency_cm-1": 401, "symmetry": "Bg", "relative_intensity": null, "raman_active": true, "kinetic_energy": "O 59%, Si 41%", "motion": "bends Si₄O₁₂ groups"}, {"frequency_cm-1": 405, "symmetry": "Bu (⊥ b)", "relative_intensity": 9, "raman_active": false, "kinetic_energy": "O 76%", "motion": "bends Si₄O₁₂ groups"}, {"frequency_cm-1": 410, "symmetry": "Au (∥ b)", "relative_intensity": 5, "raman_active": false, "kinetic_energy": "O 49%, Si 42%", "motion": "bends Si₄O₁₂ groups"}, {"frequency_cm-1": 413, "symmetry": "Ag", "relative_intensity": null, "raman_active": true, "kinetic_energy": "O 86%", "motion": "bends Si₄O₁₂ groups"}, {"frequency_cm-1": 421, "symmetry": "Ag", "relative_intensity": null, "raman_active": true, "kinetic_energy": "O 91%", "motion": "bends Si₄O₁₂ groups"}, {"frequency_cm-1": 424, "symmetry": "Bg", "relative_intensity": null, "raman_active": true, "kinetic_energy": "O 68%, Si 32%", "motion": "bends Si₄O₁₂ groups"}, {"frequency_cm-1": 425, "symmetry": "Bu (⊥ b)", "relative_intensity": 0, "raman_active": false, "kinetic_energy": "O 92%", "motion": "bends Si₄O₁₂ groups"}, {"frequency_cm-1": 426, "symmetry": "Au (∥ b)", "relative_intensity": 4, "raman_active": false, "kinetic_energy": "O 54%, Si 39%", "motion": "bends Si₄O₁₂ groups"}, {"frequency_cm-1": 444, "symmetry": "Au (∥ b)", "relative_intensity": 29, "raman_active": false, "kinetic_energy": "O 63%, Si 35%", "motion": "bends Si₄O₁₂ groups"}, {"frequency_cm-1": 449, "symmetry": "Ag", "relative_intensity": null, "raman_active": true, "kinetic_energy": "O 61%, Si 39%", "motion": "bends Si₄O₁₂ groups"}, {"frequency_cm-1": 462, "symmetry": "Bu (⊥ b)", "relative_intensity": 19, "raman_active": false, "kinetic_energy": "O 53%, Si 38%", "motion": "bends Si₄O₁₂ groups"}, {"frequency_cm-1": 477, "symmetry": "Ag", "relative_intensity": null, "raman_active": true, "kinetic_energy": "O 90%", "motion": "bends Si₄O₁₂ groups"}, {"frequency_cm-1": 482, "symmetry": "Bu (⊥ b)", "relative_intensity": 4, "raman_active": false, "kinetic_energy": "O 79%", "motion": "bends Si₄O₁₂ groups"}, {"frequency_cm-1": 493, "symmetry": "Bg", "relative_intensity": null, "raman_active": true, "kinetic_energy": "O 77%, Si 22%", "motion": "bends Si₄O₁₂ groups"}, {"frequency_cm-1": 499, "symmetry": "Au (∥ b)", "relative_intensity": 0, "raman_active": false, "kinetic_energy": "O 58%, Si 30%", "motion": "bends Si₄O₁₂ groups"}, {"frequency_cm-1": 502, "symmetry": "Bg", "relative_intensity": null, "raman_active": true, "kinetic_energy": "O 63%, Si 37%", "motion": "bends Si₄O₁₂ groups"}, {"frequency_cm-1": 530, "symmetry": "Au (∥ b)", "relative_intensity": 3, "raman_active": false, "kinetic_energy": "O 53%, Si 37%", "motion": "bends Si₄O₁₂ groups"}, {"frequency_cm-1": 543, "symmetry": "Bg", "relative_intensity": null, "raman_active": true, "kinetic_energy": "O 62%, Si 37%", "motion": "bends Si₄O₁₂ groups"}, {"frequency_cm-1": 566, "symmetry": "Ag", "relative_intensity": null, "raman_active": true, "kinetic_energy": "O 72%, Si 28%", "motion": "bends Si₄O₁₂ groups"}, {"frequency_cm-1": 574, "symmetry": "Bu (⊥ b)", "relative_intensity": 12, "raman_active": false, "kinetic_energy": "O 66%, Si 28%", "motion": "bends Si₄O₁₂ groups"}, {"frequency_cm-1": 582, "symmetry": "Bu (⊥ b)", "relative_intensity": 1, "raman_active": false, "kinetic_energy": "O 57%, Si 38%", "motion": "bends Si₄O₁₂ groups"}, {"frequency_cm-1": 587, "symmetry": "Ag", "relative_intensity": null, "raman_active": true, "kinetic_energy": "O 69%, Si 31%", "motion": "bends Si₄O₁₂ groups"}, {"frequency_cm-1": 608, "symmetry": "Bu (⊥ b)", "relative_intensity": 4, "raman_active": false, "kinetic_energy": "O 57%, Si 40%", "motion": "stretches Si–O symmetrically"}, {"frequency_cm-1": 614, "symmetry": "Ag", "relative_intensity": null, "raman_active": true, "kinetic_energy": "Si 54%, O 46%", "motion": "stretches Si–O symmetrically"}, {"frequency_cm-1": 654, "symmetry": "Au (∥ b)", "relative_intensity": 16, "raman_active": false, "kinetic_energy": "Si 69%, O 29%", "motion": "stretches Si–O"}, {"frequency_cm-1": 667, "symmetry": "Bg", "relative_intensity": null, "raman_active": true, "kinetic_energy": "Si 65%, O 35%", "motion": "stretches Si–O"}, {"frequency_cm-1": 681, "symmetry": "Ag", "relative_intensity": null, "raman_active": true, "kinetic_energy": "Si 57%, O 43%", "motion": "stretches Si–O"}, {"frequency_cm-1": 682, "symmetry": "Bu (⊥ b)", "relative_intensity": 27, "raman_active": false, "kinetic_energy": "Si 55%, O 44%", "motion": "stretches Si–O"}, {"frequency_cm-1": 780, "symmetry": "Bu (⊥ b)", "relative_intensity": 11, "raman_active": false, "kinetic_energy": "Si 75%, O 24%", "motion": "stretches Si–O"}, {"frequency_cm-1": 786, "symmetry": "Ag", "relative_intensity": null, "raman_active": true, "kinetic_energy": "Si 75%, O 25%", "motion": "stretches Si–O"}, {"frequency_cm-1": 897, "symmetry": "Au (∥ b)", "relative_intensity": 11, "raman_active": false, "kinetic_energy": "O 73%, Si 27%", "motion": "stretches Si–O"}, {"frequency_cm-1": 910, "symmetry": "Au (∥ b)", "relative_intensity": 100, "raman_active": false, "kinetic_energy": "O 75%, Si 25%", "motion": "stretches Si–O"}, {"frequency_cm-1": 912, "symmetry": "Bg", "relative_intensity": null, "raman_active": true, "kinetic_energy": "O 77%, Si 23%", "motion": "stretches Si–O"}, {"frequency_cm-1": 928, "symmetry": "Bu (⊥ b)", "relative_intensity": 92, "raman_active": false, "kinetic_energy": "O 70%, Si 30%", "motion": "stretches Si–O"}, {"frequency_cm-1": 939, "symmetry": "Ag", "relative_intensity": null, "raman_active": true, "kinetic_energy": "O 73%, Si 26%", "motion": "stretches Si–O"}, {"frequency_cm-1": 949, "symmetry": "Bg", "relative_intensity": null, "raman_active": true, "kinetic_energy": "O 83%, Si 17%", "motion": "stretches Si–O antisymmetrically"}, {"frequency_cm-1": 949, "symmetry": "Au (∥ b)", "relative_intensity": 7, "raman_active": false, "kinetic_energy": "O 82%, Si 18%", "motion": "stretches Si–O"}, {"frequency_cm-1": 976, "symmetry": "Bg", "relative_intensity": null, "raman_active": true, "kinetic_energy": "O 62%, Si 38%", "motion": "stretches Si–O antisymmetrically"}, {"frequency_cm-1": 982, "symmetry": "Ag", "relative_intensity": null, "raman_active": true, "kinetic_energy": "O 61%, Si 39%", "motion": "stretches Si–O antisymmetrically"}, {"frequency_cm-1": 983, "symmetry": "Bu (⊥ b)", "relative_intensity": 70, "raman_active": false, "kinetic_energy": "O 61%, Si 38%", "motion": "stretches Si–O"}, {"frequency_cm-1": 987, "symmetry": "Au (∥ b)", "relative_intensity": 6, "raman_active": false, "kinetic_energy": "O 61%, Si 39%", "motion": "stretches Si–O antisymmetrically"}, {"frequency_cm-1": 1017, "symmetry": "Bg", "relative_intensity": null, "raman_active": true, "kinetic_energy": "O 66%, Si 34%", "motion": "stretches Si–O"}, {"frequency_cm-1": 1021, "symmetry": "Au (∥ b)", "relative_intensity": 2, "raman_active": false, "kinetic_energy": "O 59%, Si 41%", "motion": "stretches Si–O antisymmetrically"}, {"frequency_cm-1": 1026, "symmetry": "Bu (⊥ b)", "relative_intensity": 7, "raman_active": false, "kinetic_energy": "O 68%, Si 31%", "motion": "stretches Si–O"}, {"frequency_cm-1": 1034, "symmetry": "Ag", "relative_intensity": null, "raman_active": true, "kinetic_energy": "O 62%, Si 38%", "motion": "stretches Si–O"}, {"frequency_cm-1": 1039, "symmetry": "Bu (⊥ b)", "relative_intensity": 99, "raman_active": false, "kinetic_energy": "O 57%, Si 42%", "motion": "stretches Si–O antisymmetrically"}, {"frequency_cm-1": 1054, "symmetry": "Au (∥ b)", "relative_intensity": 24, "raman_active": false, "kinetic_energy": "O 81%, Si 19%", "motion": "stretches Si–O antisymmetrically"}, {"frequency_cm-1": 1055, "symmetry": "Bg", "relative_intensity": null, "raman_active": true, "kinetic_energy": "O 81%, Si 19%", "motion": "stretches Si–O"}, {"frequency_cm-1": 1077, "symmetry": "Ag", "relative_intensity": null, "raman_active": true, "kinetic_energy": "O 73%, Si 27%", "motion": "stretches Si–O"}, {"frequency_cm-1": 1102, "symmetry": "Bg", "relative_intensity": null, "raman_active": true, "kinetic_energy": "O 74%, Si 25%", "motion": "stretches Si–O antisymmetrically"}, {"frequency_cm-1": 1117, "symmetry": "Au (∥ b)", "relative_intensity": 0, "raman_active": false, "kinetic_energy": "O 85%, Si 15%", "motion": "stretches Si–O"}, {"frequency_cm-1": 1125, "symmetry": "Bg", "relative_intensity": null, "raman_active": true, "kinetic_energy": "O 78%, Si 22%", "motion": "stretches Si–O"}, {"frequency_cm-1": 1135, "symmetry": "Bu (⊥ b)", "relative_intensity": 60, "raman_active": false, "kinetic_energy": "O 83%, Si 17%", "motion": "stretches Si–O"}, {"frequency_cm-1": 1136, "symmetry": "Ag", "relative_intensity": null, "raman_active": true, "kinetic_energy": "O 81%, Si 18%", "motion": "stretches Si–O"}]}, "ground_state": {"method": "r²SCAN", "program": "dft", "energy_above_hull_meV_per_atom": 12, "magnetic_order": "none"}, "notes_on_the_results": {"notes": ["The second strongest line, at 1039 cm⁻¹, is 99% as strong as the strongest, so a small error could make them change places.", "The Born charges, as means over directions and each element's atoms, are 2.41 for Ca, 5.18 for Zr, 3.38 for Si and −1.96 for O. A line's dipole needn't follow from the mean Born charges, since their principal values run from −3.56 to −1.12 for O."]}, "run_times": {"this_property": ["r²SCAN DFPT Γ-point phonons, permittivity and Born charges with their ground state (38 atoms, 20 k-points, further k-points of its own for the field's response): 2.2 min on 16 vCPUs (AMD EPYC)."]}}